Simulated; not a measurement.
{"formula": "Ag3PdCl6F2", "space_group": "C2/m", "property": "magnetic ground state among collinear orders", "method": {"name": "r²SCAN", "program": "dft", "known_error": "On oxides and halides that come out as metals without a U in our tests, it told rightly whether a magnet has a net moment or is an antiferromagnet in 25 of 44, and gave moments to 32 of 38 that have no magnetic order. Its competing phases and elements may have used any of our builds. Put on one zero, their energies agreed within 0.13 meV per atom in nine of ten, but about one magnetic run in fifty ended in another state."}, "notes": ["The moments are spins alone, and a site's is that within a sphere whose radius is about 0.4 of its atom's shortest bond.", "A label such as Ag1 counts that element's sites, in the structure's order.", "Without a U, r²SCAN can turn an insulating oxide or halide with moments into a metal.", "r²SCAN can give a metal moments that are too large, or that the real one lacks, and can choose the wrong order."], "caution": "Some of these results are doubtful; see the notes after them.", "values": {"magnetic_order": "ferromagnetic", "kind_of_order_is_decided_in_this_method": false, "net_moment_μB_per_formula_unit": 0.95, "magnetisation_T": 0.043, "site_moments_μB": {"Ag1": 0.26, "Ag2": 0.12, "Cl1": 0.04, "F": 0.09}, "spin_polarisation_at_fermi_level_percent": -35, "list_of_orders": [{"order": "parallel spins", "energy_meV_per_magnetic_atom": 0}, {"order": "spins opposed in half of the Ag1–Ag1 pairs at 5.85 Å, half at 6.87 Å and 3/4 at 7.52 Å", "energy_meV_per_magnetic_atom": 3.6}, {"order": "spins opposed in all of the Ag1–Ag1 pairs at 5.85 Å, all at 6.87 Å and half at 7.52 Å", "energy_meV_per_magnetic_atom": 4.2}, {"order": "spins opposed in none of the Ag1–Ag1 pairs at 5.85 Å, all at 6.87 Å and half at 7.52 Å", "energy_meV_per_magnetic_atom": 4.7}]}, "structure": {"cell": {"a": 13.381, "b": 6.874, "c": 5.846, "beta": 108.5}, "sites": [["Ag", "2a", 0, 0, 0], ["Ag", "4f", 0.25, 0.25, 0.5], ["Pd", "2d", 0, 0.5, 0.5], ["Cl", "4i", 0.3905, 0, 0.7383], ["Cl", "8j", 0.1015, 0.2564, 0.7478], ["F", "4i", 0.1479, 0, 0.2654]], "relaxed_in": "r²SCAN", "starting_structure": "a calculated one from the Alexandria database"}, "ground_state": {"method": "r²SCAN", "program": "dft", "energy_above_hull_meV_per_atom": 55}, "notes_on_the_results": {"notes": ["By their coarse meshes of k-points, the list's energies can be several meV off.", "The polarisation is averaged over about 0.1 eV, and is negative since it favours the minority spin.", "The magnetic order is undecided, since the lowest states are too close to rank with confidence. One of them has opposed spins and no net moment, and the values are for another.", "This is the lowest state found from 12 collinear starts. The list's distances and energies, per magnetic atom, are from rougher runs with fewer k-points, on the structure relaxed from parallel spins. With the full k-points, and relaxed only where that promised a gain, the best other state of short period (spins opposed in all of the pairs at 5.85 Å, all at 6.87 Å and half at 7.52 Å) lies 4.3 meV per magnetic atom higher. An order that turns over less often, as with two layers up and two down, or unevenly, as with one spin in four, lies closer to parallel spins, at +3.6 meV per magnetic atom with the full k-points, but isn't counted as the best other state. The list leaves out further states, from +8.8 up. The atoms that count as magnetic here are 1/3 of the Ag.", "It isn't a half-metal: the majority spin has a gap of 0.20 eV, but the Fermi level lies 0.05 eV below it."]}}